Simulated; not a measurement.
{"formula": "MnS2", "space_group": "Pmn2_1", "property": "effective masses", "method": {"name": "r²SCAN+rVV10 without spin–orbit coupling or phonons, as the bare bands' conductivity masses, averaged over each edge's carriers at 300 K", "program": "The DFT code and BoltzTraP2 26.3.1", "known_error": "We have no test on magnets, whose masses depend strongly on the functional."}, "notes": ["The layers lie in the ab plane.", "A carrier's mass is the harmonic mean over directions.", "The distance to the next band is the least at one k-point, among the states within 0.1 eV of the edge.", "The moments are held in their order, which a real crystal may have lost at 300 K. Another order, even of nearly the same energy, can halve or double a heavy mass.", "The remaining notes are on the crystal's structure and ground state.", "Without a U, the gap in r²SCAN+rVV10 of a compound with moments on an open d shell can be several times too narrow.", "r²SCAN+rVV10 can choose the wrong magnetic order, or give one to a crystal that really has none."], "caution": "Some of these results are doubtful; see the notes after them.", "structure": {"cell": {"a": 3.345, "b": 5.75, "c": 11.4}, "sites": [["Mn", "2a", 0, -0.0768, 0], ["Mn", "2a", 0, 0.5852, 0.4989], ["S", "2a", 0, 0.2465, 0.3856], ["S", "2a", 0, 0.2535, 0.8812], ["S", "2a", 0, 0.5844, 0.113], ["S", "2a", 0, 0.9153, 0.6174]], "relaxed_in": "r²SCAN+rVV10", "starting_structure": "a calculated one from the Open Quantum Materials Database"}, "values": {"electron_mass_mₑ": 1.3, "electron_masses_by_direction_mₑ": {"along a": 0.54, "along b": 2.7, "along c": 5.8}, "electron_mass_within_layers_mₑ": 0.9, "electron_density_of_states_mass_mₑ": 3.5, "effective_density_of_conduction_states_at_300_K_per_cm3": 1.6e+20, "distance_to_the_next_conduction_band_of_its_spin_eV": 0.0, "hole_mass_mₑ": 0.63, "hole_masses_by_direction_mₑ": {"along b": 0.35, "along a": 0.62, "along c": 3.9}, "hole_mass_within_layers_mₑ": 0.45, "hole_density_of_states_mass_mₑ": 1.0, "effective_density_of_valence_states_at_300_K_per_cm3": 2.7e+19, "distance_to_the_next_valence_band_of_its_spin_eV": 0.0}, "ground_state": {"method": "r²SCAN+rVV10", "program": "dft", "energy_above_hull_meV_per_atom": 0, "magnetic_order": "antiferromagnetic"}, "notes_on_the_results": {"notes": ["The real crystal may be a metal, without these band edges.", "The magnetic cell is twice as large as the crystal's primitive cell. That folds the bands, so the next band can be the same one, brought from another wavevector.", "The remaining notes are on the crystal's structure and ground state.", "The crystal's relaxation moved far from the starting structure."]}, "run_times": {"this_property": ["r²SCAN+rVV10 single point with band energies, 9 runs (24 atoms, 108 k-points, spin-polarised): from 21 s (bands at 1 k-point) to 3.3 min (bands at 238 k-points) on 16 vCPUs, summing to 15 min.", "BoltzTraP2, band interpolation and Boltzmann transport (24 atoms, 28 bands, 680 irreducible k-points): 18 s on 4 vCPUs (AMD EPYC).", "Together these used 4.1 vCPU-hours."]}}